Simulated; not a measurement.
{"formula": "VCrP4", "space_group": "Cm", "property": "magnetic moments under pressure", "method": {"name": "r²SCAN, from cells of slightly less and more volume with the shape and atoms relaxed, at 0 K", "program": "dft", "known_error": "In our tests of r²SCAN on three strongly magnetic metals, the net moment's fall with pressure was within 12% of the measured one in two of them, but three times too small in YFe₂, and in 29 crystals whose d ln m/d ln V was 1 or more, another meta-GGA found no magnetic order in half, and typically differed by a factor of two in the rest."}, "notes": ["The remaining notes are on the crystal's structure and ground state.", "r²SCAN puts the magnetic metals Cr, Fe and Co too low in energy beside many of their compounds, so one that has been made can seem unstable, most of all where that element is among its competing phases.", "r²SCAN can give a metal moments that are too large, or that the real one lacks, and can choose the wrong order."], "caution": "The crystal's structure or ground state is in some doubt; see the notes after the results.", "structure": {"cell": {"a": 8.287, "b": 3.052, "c": 7.136, "beta": 119.19}, "sites": [["V", "2a", 0, 0, 0], ["Cr", "2a", 0.3153, 0, 0.4051], ["P", "2a", 0.0101, 0, 0.6665], ["P", "2a", 0.2976, 0, 0.7264], ["P", "2a", 0.5549, 0, 0.297], ["P", "2a", 0.7604, 0, 0.1084]], "relaxed_in": "r²SCAN", "starting_structure": "a calculated one from the Open Quantum Materials Database"}, "values": {"log_moment_slope_with_log_volume": 3.26, "hydrostatic_bulk_modulus_GPa": 160}, "ground_state": {"method": "r²SCAN", "program": "dft", "energy_above_hull_meV_per_atom": 53, "magnetic_order": "antiferromagnetic", "kind_of_order_is_decided_in_this_method": false}, "notes_on_the_results": {"notes": ["With 2% less and more volume (steps of 0.02 in ln V), and the shape and atoms relaxed, in the same magnetic order, the pressure changes by +3.35 and −3.05 GPa, which is a bulk modulus of 160 GPa. Each 1% of volume changes a by 0.30%, b by 0.40% and c by 0.31%, and the angles too.", "The integral of the spin density's size, which is 0.23 μB per atom, changes by −5.97% when squeezed and by +7.08% when stretched, so d ln m/d ln V is 3.26.", "The remaining notes are on the crystal's structure and ground state.", "The magnetic order is undecided, since the lowest states are too close to rank with confidence.", "The ground state's bands, in r²SCAN, touch or overlap only slightly, and that functional can close a real gap."]}, "run_times": {"this_property": ["r²SCAN relaxation in a fixed cell, 9 runs (12 atoms, 588 k-points, spin-polarised): from 26 s (2 steps) to 2.2 min (3 steps) on 16 vCPUs, summing to 8.0 min."]}}